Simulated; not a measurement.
{"formula": "Sr2MnHfSe5", "space_group": "Cmc2_1", "property": "lattice thermal conductivity", "of": {"temperature_K": 600}, "method": {"name": "the phonons' Boltzmann equation with three-phonon, four-phonon and isotope scattering but none by spins, and wave-like tunnelling between branches, on forces from r²SCAN+rVV10", "program": "The DFT code, phono3py 4.13 and FourPhonon 1.3, with our own scripts for the force constants", "known_error": "In our test of r²SCAN near 300 K on 7 crystals with such strongly damped phonons, it was typically a factor of 1.4 from the measured value, and mostly too low. None of those was a metal or a magnet, or held hydrogen."}, "notes": ["The crystal is taken as perfectly ordered, and any mixing of its elements on one kind of site, as in a solid solution, would usually lower the conductivity, and greatly if their masses differ widely.", "The conductivity is a mean over directions, for the perfect lattice as it is at 0 K, whether or not that survives to this temperature.", "The force constants were fitted to the forces in 40 randomly displaced supercells, with Born charges found by perturbation theory with PBEsol+U, on the crystal as relaxed in that, with a U of 3.9 eV on Mn.", "The strongest bonds set the cubic forces' share, which says little of a loosely held atom.", "The carriers' medians are weighted by the heat that each mode carries, and that of the free path needn't be the product of the other two. These medians follow whichever modes still carry the heat, so more scattering can raise them.", "The carriers' speed along a direction is only its part that way, and the figures that name no direction are of the mean.", "Branches are counted from the lowest at each wavevector.", "The phonons' mesh has 390 wavevectors, and a listed mode's share of the heat is that of all its equivalent wavevectors together. The modes nearest Γ also stand for the longer waves that the mesh misses, so their shares, and those of the lowest frequencies, depend on the mesh. The four-phonon rates are sampled at random, so the lifetime and share of a mode that is scattered mostly that way can be far off.", "Tunnelling between branches is in the conductivity, and is left out of the shares of the heat and of the medians.", "An element's sites are numbered in the order in which the structure lists them.", "The heat capacity and the diffusivity too are the vibrations' alone.", "Wavevectors q are in the reciprocal axes of the conventional cell.", "The values leave out spin–orbit coupling.", "The remaining notes are on the crystal's structure and ground state.", "Without a U, the gap in r²SCAN+rVV10 of a compound with moments on an open d shell can be several times too narrow.", "r²SCAN+rVV10 can choose the wrong magnetic order, or give one to a crystal that really has none."], "caution": "Some of these results are doubtful; see the notes after them.", "structure": {"cell": {"a": 4.048, "b": 17.795, "c": 12.902}, "sites": [["Sr", "4a", 0, 0.1047, 0], ["Sr", "4a", 0, 0.1262, 0.364], ["Mn", "4a", 0, 0.4401, 0.2342], ["Hf", "4a", 0, 0.211, 0.6542], ["Se", "4a", 0, 0.0618, 0.6225], ["Se", "4a", 0, 0.2808, 0.0139], ["Se", "4a", 0, 0.3016, 0.297], ["Se", "4a", 0, 0.3574, 0.6757], ["Se", "4a", 0, 0.5015, 0.4028]], "relaxed_in": "r²SCAN+rVV10", "starting_structure": "a calculated one from the Alexandria database"}, "values": {"conductivity_W_per_m_K": 0.63, "conductivity_by_axis_W_per_m_K": {"a": 0.97, "b": 0.5, "c": 0.43}, "isotopically_pure_conductivity_W_per_m_K": 0.63, "conductivity_in_100_nm_grains_W_per_m_K": 0.58, "conductivity_by_axis_within_one_100_nm_grain_W_per_m_K": {"a": 0.89, "b": 0.45, "c": 0.39}, "frequency_below_which_heat_is_carried_in_100_nm_grains_cm-1": {"50%": 38, "90%": 113}, "percent_of_heat_by_the_lowest_three_branches_in_100_nm_grains": 52, "lattice_thermal_diffusivity_mm2_per_s": 0.4, "isochoric_heat_capacity_MJ_per_m3_K": 1.59, "heat_carriers": {"median_free_path_nm": 6.5, "median_speed_km_per_s": 1.7, "median_lifetime_ps": 3.6, "percent_of_heat_capacity_that_carries_half_the_heat": 0.81}, "heat_carriers_along_the_best_direction": {"median_speed_km_per_s": 1.3, "median_lifetime_ps": 2.7, "percent_of_heat_capacity_that_carries_half_the_heat": 1.2}, "heat_carriers_along_the_worst_direction": {"median_speed_km_per_s": 1.1, "median_lifetime_ps": 5.0, "percent_of_heat_capacity_that_carries_half_the_heat": 0.23}, "frequency_below_which_heat_is_carried_cm-1": {"50%": 31, "90%": 106}, "percent_of_heat_by_frequency_cm-1": {"0 to 20": 27, "20 to 40": 31, "40 to 60": 15, "60 to 80": 9, "80 to 100": 5, "100 to 120": 5, "120 to 140": 2, "140 to 160": 1, "over 160": 4}, "percent_of_heat_by_branch": {"1": 18, "2": 24, "3": 16, "4": 5, "5": 5, "6": 3, "7 to 54": 29}, "modes_that_carry_the_most_heat": [{"branch": 3, "at": "q = (1/13, 0, 0)", "equivalent_wavevectors": 2, "frequency_cm-1": 26, "speed_km_per_s": 3.9, "lifetime_ps": 9.2, "percent_of_heat": 3.3}, {"branch": 2, "at": "q = (1/13, 0, 0)", "equivalent_wavevectors": 2, "frequency_cm-1": 14, "speed_km_per_s": 2.2, "lifetime_ps": 29, "percent_of_heat": 3.2}, {"branch": 2, "at": "q = (0, 1/3, 0)", "equivalent_wavevectors": 2, "frequency_cm-1": 13, "speed_km_per_s": 2.0, "lifetime_ps": 29, "percent_of_heat": 2.8}, {"branch": 3, "at": "q = (0, 0, 1/5)", "equivalent_wavevectors": 2, "frequency_cm-1": 16, "speed_km_per_s": 3.1, "lifetime_ps": 15, "percent_of_heat": 2.5}, {"branch": 2, "at": "q = (1/13, 1/3, 1/5)", "equivalent_wavevectors": 8, "frequency_cm-1": 22, "speed_km_per_s": 1.9, "lifetime_ps": 9.6, "percent_of_heat": 2.4}, {"branch": 2, "at": "q = (1/13, 0, 1/5)", "equivalent_wavevectors": 4, "frequency_cm-1": 17, "speed_km_per_s": 2.0, "lifetime_ps": 16, "percent_of_heat": 2.3}, {"branch": 1, "at": "q = (0, 0, 1/5)", "equivalent_wavevectors": 2, "frequency_cm-1": 10, "speed_km_per_s": 2.0, "lifetime_ps": 31, "percent_of_heat": 2.1}, {"branch": 3, "at": "q = (0, 1/3, 0)", "equivalent_wavevectors": 2, "frequency_cm-1": 22, "speed_km_per_s": 3.2, "lifetime_ps": 8.8, "percent_of_heat": 2.1}], "heat_capacity_weighted_anharmonic_linewidth_percent_of_frequency": 6.0, "cubic_forces_at_classical_thermal_displacements_percent_of_harmonic": 28, "four_phonon_percent_of_heat_carrying_phonons_scattering": 21, "tunnelling_percent_of_conductivity": 36}, "ground_state": {"method": "r²SCAN+rVV10", "program": "dft", "energy_above_hull_meV_per_atom": 29, "magnetic_order": "antiferromagnetic"}, "notes_on_the_results": {"notes": ["The forces are those of the antiferromagnetic state that was calculated, at 0 K. Its spins then have less symmetry than the crystal, so the fit averages the force constants over their domains, and misses the harmonic forces by 0.4%. Heat that the spins carry is left out, and so is their scattering of phonons. That scattering would lower the lattice's part, above all where the spins are disordered. In our test at 300 K, MnF₂, MnO and MnTe, and NiO and Fe₂O₃ with a U, came out at 0.7 to 1.4 times their measured conductivities, but Cr₂O₃ at 3.4 times.", "The conductivity would be 20% higher without four-phonon scattering, and 1% lower in the relaxation-time approximation.", "Our own correction for the longest sound waves, which phono3py's mesh samples poorly, gives 10% of the conductivity.", "The grains' walls are taken to scatter every phonon. The conductivity in grains includes 0.23 W/(m K) of tunnelling, which was calculated again with the walls' scattering added to the modes' widths. The values by axis within one grain include tunnelling.", "Tunnelling isn't calculated again for the mean values without four-phonon scattering and with one isotope of each element, but is held at 0.23 W/(m K).", "By the fitted force constants, the lowest optical mode at Γ is 32 cm⁻¹, with 46% of its kinetic energy on Se (15% on Se1 and 13% on Se2), 28% on Hf and 23% on Sr (16% on Sr1); and the lowest mode of the waves that double the cell, at q = (0, 0, 1/2), is 25 cm⁻¹, moving the atoms mostly along b, with 47% of its kinetic energy on Se (11% on Se2 and 10% on Se4), 26% on Hf and 23% on Sr (13% on Sr1). Under 40 cm⁻¹ the fit can be off by tens of cm⁻¹, and can hide a weak instability. A mode can be low because its atoms are heavy, so these shares needn't show which atom is held most loosely.", "At 600 K its phonons are strongly damped. Heat then also shifts their frequencies, which is left out, and can change the value by a third or more.", "A separate calculation of its harmonic spectrum, by frozen waves, found no imaginary mode at its own wavevectors."]}, "run_times": {"this_property": ["Drawing of randomly displaced supercells: 2 s on 4 vCPUs (AMD EPYC).", "r²SCAN+rVV10 single point, 44 runs (spin-polarised): from 54 s (108 atoms, 4 k-points) to 11 min (180 atoms, 2×2×2 k-mesh) on 16 vCPUs, summing to 2.1 h.", "PBEsol+U single point, 3 runs (36 atoms, spin-polarised): from 42 s (12 k-points) to 92 s (48 k-points) on 16 vCPUs (Intel Xeon), summing to 3.7 min.", "PBEsol+U relaxation (36 atoms, 24 k-points, spin-polarised, 7 steps): 1.9 min on 16 vCPUs (Intel Xeon).", "PBEsol+U single point with band energies, 2 runs (36 atoms, 48 k-points, spin-polarised): 3.2 min (bands at 25 k-points) and 5.0 min (bands at 79 k-points) on 16 vCPUs (Intel Xeon).", "PBEsol+U DFPT permittivity and Born charges with their ground state (36 atoms, 48 k-points, further k-points of its own for the field's response, spin-polarised): 8.8 min on 16 vCPUs (Intel Xeon).", "phono3py and FourPhonon, phonon Boltzmann transport with three-phonon scattering and randomly sampled four-phonon processes, after a fit of force constants to given forces (18 atoms, 390 three-phonon q-points): 4.0 min on 16 vCPUs (AMD EPYC).", "Together these used 41 vCPU-hours."]}}